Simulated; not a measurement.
{"formula": "NaGa5I6", "space_group": "C2/m", "property": "orbital make-up of the electronic states", "method": {"name": "r²SCAN+rVV10, with Löwdin's projections of the states", "program": "our DFT code", "known_error": "In our tests on 61 crystals, our DFT code and VASP agreed within 0.05 eV on a centre and 1 point on a share nine times in ten, but another choice of orbitals often changes a share by 10 to 60% of itself, and typically moves a centre by 0.1 eV, or by 0.3 for an early metal's d and 0.7 for a metal's p."}, "notes": ["Our DFT code projects the states on free atoms' orbitals, made orthogonal by Löwdin's method, and our own script averages over energy, so counts and shares are approximate.", "A shell's centre is the mean energy of the middle 80% of its filled states, over all its element's atoms, and its marks are the means around their 10% and 90% points. Its count includes its share of the bonds, so a formally empty shell has one too.", "Energies are from the valence-band top, and states are counted down to −17 eV. A shell may have gaps between its marks, so its centre is a mean and needn't be a level. Weight in a distant band can pull a mark far out, and the centre too.", "The shares of the highest filled and the lowest empty state are means over any states that are degenerate with them. Those within 0.3 eV can differ, since a flatter band nearby can outweigh that state.", "The rest of the states lies in shells that aren't named, such as most elements' outer s, or in no orbital, as between the atoms. Most metals' empty p shells aren't projected on, so their neighbours' counts and shares take in part of that weight.", "These states are calculated without spin–orbit coupling, which would split I 5p.", "The remaining notes are on the crystal's structure and ground state.", "The gap of a halide in r²SCAN+rVV10 is typically 25 to 35% too narrow, by our tests."], "values": {"filled_shells": {"Ga 4s": {"electrons_per_atom": 1.9, "centre_eV": -3.94, "lower_mark_eV": -5.8, "upper_mark_eV": -0.7}, "Ga 4p": {"electrons_per_atom": 1.1, "centre_eV": null, "lower_mark_eV": null, "upper_mark_eV": -1.5}, "I 5p": {"electrons_per_atom": 5.2, "centre_eV": -2.66, "lower_mark_eV": -4.8, "upper_mark_eV": -1.1}}, "shares_within_0.3_eV_of_the_valence_band_top_percent": {"I 5p": 52, "Ga 4s": 41, "Ga 4p": 5, "the rest": 3}, "shares_within_0.3_eV_of_the_conduction_band_bottom_percent": {"Ga 4p": 79, "I 5p": 4, "Ga 4s": 1, "the rest": 17}, "shares_of_the_highest_filled_state_percent": {"I 5p": 54, "Ga 4s": 42, "Ga 4p": 1, "the rest": 3}, "shares_of_the_lowest_empty_state_percent": {"Ga 4p": 81, "I 5p": 1, "the rest": 18}}, "structure": {"cell": {"a": 7.952, "b": 13.765, "c": 7.955, "beta": 109.47}, "sites": [["Na", "2a", 0, 0, 0], ["Ga", "2d", 0, 0.5, 0.5], ["Ga", "4g", 0, 0.332, 0], ["Ga", "4h", 0, 0.1648, 0.5], ["I", "4i", 0.245, 0, 0.7508], ["I", "8j", 0.2457, 0.164, 0.2458]], "relaxed_in": "r²SCAN+rVV10", "starting_structure": "a calculated one from the Alexandria database"}, "ground_state": {"method": "r²SCAN+rVV10", "program": "our DFT code", "energy_above_hull_meV_per_atom": 102, "magnetic_order": "none"}, "notes_on_the_results": {"notes": ["Part of Ga 4p lies far down, among the s bands, which pull its lower mark down to −12.8 eV, and can pull its centre too, which comes out at −4.23 eV, so neither is given as a value."]}, "run_times": {"this_property": ["Our DFT code, r²SCAN+rVV10 single point with density of states (12 atoms, 4×4×4 k-mesh, 648-point k-mesh for the density of states): 62 s on 16 vCPUs (Intel Xeon)."]}}